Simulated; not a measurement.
{"formula": "TbPd2Si2", "space_group": "I4/mmm", "property": "surface energy and work function", "of": {"face": "(0 0 1)", "termination": "half a plane of Tb, with Si at 1.16 Å beneath it as cut"}, "method": {"name": "r²SCAN on a slab", "program": "our DFT code", "known_error": "In our r²SCAN tests, work functions were 0.2 eV too low on average and up to 0.7 (37 faces of 16 crystals), and five elements' mean surface energies within 21% of measurement; compounds' are untested."}, "notes": ["The surface stress is rough: in our test on one face of a metal, it went from 0.8 to 1.9 N/m with the mesh and the thickness.", "The cut leaves half of one plane on each side, and a face that ends in a whole plane can have very different values.", "The cut breaks 23.3 Tb–Pd (3.23 Å), 23.3 Tb–Si (3.15 Å) and 5.8 Si–Si (2.32 Å) bonds per nm², for the two new faces together.", "The slab is bare and stoichiometric. A learned potential (PET-OMat) chose its cut and starting positions, from which r²SCAN relaxed it. A reconstruction may have been missed, and no other thickness was tried.", "The remaining notes are on the crystal's structure and ground state.", "Tb is calculated as trivalent, with its 4f electrons held in the core, so their moment and levels are left out. Its PAW file is pslibrary's, regenerated with an added f projector that was set by agreement with VASP."], "structure": {"cell": {"a": 4.141, "c": 9.904}, "sites": [["Tb", "2a", 0, 0, 0], ["Pd", "4d", 0, 0.5, 0.25], ["Si", "4e", 0, 0, 0.3827]], "relaxed_in": "r²SCAN", "starting_structure": "a measured one from the Crystallography Open Database", "slab": {"atoms": 30, "thickness_A": 14.9, "surface_cell": {"a": 4.14, "b": 8.28, "gamma": 90.0}}}, "values": {"surface_energy_J_per_m2": 1.85, "work_function_eV": 2.86, "tensile_surface_stress_averaged_over_directions_N_per_m": 0.7, "outer_atoms_move_out_from_slab_middle_A": {"Tb": -0.34}}, "ground_state": {"method": "r²SCAN", "program": "our DFT code", "energy_above_hull_meV_per_atom": 0, "magnetic_order_without_4f_moments": "none"}, "notes_on_the_results": {"notes": ["Another cut of this face gives 1.79 J/m², as the mean of its two sides.", "Another cut of this face gives 1.64 J/m², as the mean of its two sides."]}, "run_times": {"this_property": ["The learned potential PET-OMat, first guess at the structure, which DFT may not use (5 atoms): 8 s on 4 vCPUs (Intel Xeon).", "The learned potential PET-OMat, screening and relaxations of candidate slabs, 4 runs (at most 112 atoms): from 30 s (1 face) to 2.4 min (12 faces) on 16 vCPUs (AMD EPYC), summing to 4.4 min.", "Our DFT code, r²SCAN relaxation in a fixed cell, 6 runs (cell with vacuum): from 17 s (15 atoms, 81 k-points, 5 steps) to 56 s (30 atoms, 45 k-points, 6 steps) on 16 vCPUs (AMD EPYC), summing to 4.5 min.", "Our DFT code, r²SCAN single point, 8 runs: from 20 s (10 atoms, 1,400 k-points) to 91 s (30 atoms, 98 k-points, cell with vacuum) on 16 vCPUs (AMD EPYC), summing to 7.1 min.", "Our DFT code, r²SCAN single point, 4 runs: from 16 s (5 atoms, 14×14×14 k-mesh) to 61 s (5 atoms, 2,548 k-points) on 4 vCPUs (AMD EPYC), summing to 2.7 min.", "Together these used 4.5 vCPU-hours.", "These runs were for 6 cuts of its faces together."]}}